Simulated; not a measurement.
{"formula": "Ti5C3As2", "space_group": "R-3m", "property": "orbital make-up of the electronic states", "method": {"name": "r²SCAN, with Löwdin's projections of the states", "program": "our DFT code", "known_error": "In our tests on 61 crystals, our DFT code and VASP agreed within 0.05 eV on a centre and 1 point on a share nine times in ten, but another choice of orbitals often changes a share by 10 to 60% of itself, and typically moves a centre by 0.1 eV, or by 0.3 for an early metal's d and 0.7 for a metal's p."}, "notes": ["Our DFT code projects the states on free atoms' orbitals, made orthogonal by Löwdin's method, and our own script averages over energy, so counts and shares are approximate.", "A shell's centre is the mean energy of the middle 80% of its filled states, over all its element's atoms, and its marks are the means around their 10% and 90% points. Its count includes its share of the bonds, so a formally empty shell has one too.", "Energies are from the Fermi level, and states are counted down to −17 eV. A shell may have gaps between its marks, so its centre is a mean and needn't be a level. Weight in a distant band can pull a mark far out, and the centre too.", "Densities of states are of both spins, and are converged to about 5%, except beside narrow peaks and in dips. Those at the Fermi level are averaged over about 0.1 eV, so beside a steep edge they take in its tail.", "The rest of the states lies in shells that aren't named, such as most elements' outer s, or in no orbital, as between the atoms. Most metals' empty p shells aren't projected on, so their neighbours' counts and shares take in part of that weight."], "structure": {"cell": {"a": 3.171, "c": 43.411}, "sites": [["Ti", "3a", 0, 0, 0], ["Ti", "6c", 0, 0, 0.1928], ["Ti", "6c", 0, 0, 0.2793], ["C", "3b", 0, 0, 0.5], ["C", "6c", 0, 0, 0.3625], ["As", "6c", 0, 0, 0.0973]], "relaxed_in": "r²SCAN", "starting_structure": "a calculated one, made by putting other elements into a structure from the Materials Project or the Crystallography Open Database and relaxing it with the learned potential PET-OMat"}, "values": {"filled_shells": {"Ti 3d": {"electrons_per_atom": 2.8, "centre_eV": -2.82, "lower_mark_eV": null, "upper_mark_eV": -0.4}, "C 2p": {"electrons_per_atom": 3.4, "centre_eV": -3.39, "lower_mark_eV": -5.0, "upper_mark_eV": -2.2}, "As 4s": {"electrons_per_atom": 1.6, "centre_eV": -11.39, "lower_mark_eV": -13.1, "upper_mark_eV": -8.2}, "As 4p": {"electrons_per_atom": 3.7, "centre_eV": -3.56, "lower_mark_eV": -6.1, "upper_mark_eV": -1.0}}, "states_at_the_fermi_level_per_eV_per_atom": 0.6, "mean_states_per_eV_per_atom_in_ranges_from_the_fermi_level": {"−1.5 to 0 eV": 0.32, "−0.3 to 0 eV": 0.55, "0 to 0.3 eV": 0.46, "0 to 1.5 eV": 0.44}, "shares_at_the_fermi_level_percent": {"Ti 3d": 66, "As 4p": 23, "C 2p": 7, "As 4s": 1, "the rest": 3}, "states_at_the_fermi_level_per_eV_per_atom_of_its_element": {"Ti 3d": 0.79, "C 2p": 0.15, "As 4s": 0.017, "As 4p": 0.68}}, "ground_state": {"method": "r²SCAN", "program": "our DFT code", "energy_above_hull_meV_per_atom": 6, "magnetic_order": "none"}, "notes_on_the_results": {"notes": ["Part of Ti 3d lies far down, among the s bands, which pull its lower mark down to −7.6 eV, so that isn't given as a value.", "Within 1.5 eV of the Fermi level the density of states, per eV and atom and averaged over about 0.1 eV, is highest (0.78) at the upper end of that range. Within 1.5 eV of the Fermi level it is lowest (0.18) at −1.00 eV."]}, "run_times": {"this_property": ["Our DFT code, r²SCAN single point with density of states (10 atoms, 13×13×13 k-mesh, 24×24×24 k-mesh for the density of states): 66 s on 16 vCPUs (AMD EPYC)."]}}